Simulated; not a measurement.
{"formula": "Ca2Ir5Ga4", "space_group": "Fmmm", "property": "relaxed structure and formation energy", "method": {"name": "r²SCAN", "program": "our DFT code", "known_error": "On alloys and other crystals with few anions or none in our tests, it missed measured formation enthalpies by 0.05 eV per atom and volumes by 1.5% on average. Its competing phases and elements may have used any of our builds. Put on one zero, their energies agreed within 0.13 meV per atom in nine of ten, but about one magnetic run in fifty ended in another state."}, "notes": ["A learned potential took the relaxation's first steps, and DFT finished it. No distortion of lower symmetry was looked for, except any that an order of spins or orbitals brings, so the crystal may be unstable against one.", "The values with spin–orbit coupling rest on a further run, with no atom moved. All the others leave it out. In our tests on six compounds, our DFT code and VASP differed by 0.01 eV per atom on average in the coupling's effect on the formation energy.", "The hull is built from a list of measured and predicted phases of these elements, in the same method. Most of those were relaxed by a learned potential and then loosely by DFT, which in a few left the potential's cell as it was.", "In our tests the cohesive energies of 22 transition metals missed by 0.4 eV per atom on average, and a compound carries its elements' errors in proportion.", "The states at the Fermi level are averaged over about 0.1 eV.", "A label such as Ir1 counts that element's sites, in the structure's order.", "The formation energy is relative to fcc Ca, fcc Ir and α-Ga.", "Our list of phases has no other structure of this formula, so none was compared."], "structure": {"cell": {"a": 5.657, "b": 9.612, "c": 14.788}, "sites": [["Ca", "8i", 0, 0, 0.3775], ["Ir", "4a", 0, 0, 0], ["Ir", "8e", 0.25, 0.25, 0], ["Ir", "8f", 0.25, 0.25, 0.25], ["Ga", "16m", 0, 0.1575, 0.131]], "relaxed_in": "r²SCAN", "before_relaxation": {"source": "a calculated one from the Alexandria database", "space_group": "Fmmm", "cell": {"a": 5.669, "b": 9.627, "c": 15.142}, "sites": [["Ca", "8i", 0, 0, 0.3779], ["Ir", "4a", 0, 0, 0], ["Ir", "8e", 0.25, 0.25, 0], ["Ir", "8f", 0.25, 0.25, 0.25], ["Ga", "16m", 0, 0.1592, 0.1307]]}}, "values": {"formation_energy_eV_per_atom": -0.545, "energy_above_hull_meV_per_atom": 75, "cohesive_energy_eV_per_atom": 5.19, "band_gap_eV": 0.0, "states_at_fermi_level_per_eV_per_atom": 0.65, "unenhanced_sommerfeld_coefficient_mJ_per_K2_per_mol_of_atoms": 1.53, "density_g_per_cm3": 10.9, "volume_Å3_per_atom": 18.27, "magnetic_order": "none", "formation_energy_with_spin_orbit_eV_per_atom": -0.531, "band_gap_with_spin_orbit_eV": 0.0, "states_at_fermi_level_with_spin_orbit_per_eV_per_atom": 0.7, "dimensions_of_bonding": 3, "is_polar": false, "nearest_neighbours_Å": {"Ir–Ga": 2.43, "Ca–Ga": 3.21}, "neighbours": {"Ca": "6 Ga (4 at 3.21 and 2 at 3.29 Å), 10 Ir (4 at 3.33, 2 at 3.36 and 4 at 3.37 Å) and 1 Ca at 3.62 Å", "Ir1": "4 Ga at 2.46 Å, 4 Ir at 2.79 Å and 4 Ca at 3.36 Å [icosahedron]", "Ir2": "4 Ga at 2.56 Å, 4 Ir (2 at 2.79 and 2 at 2.83 Å) and 4 Ca at 3.33 Å", "Ir3": "4 Ga at 2.43 Å, 2 Ir at 2.83 Å and 4 Ca at 3.37 Å", "Ga": "5 Ir (2 at 2.43, 1 at 2.46 and 2 at 2.56 Å), 1 Ga at 3.03 Å and 3 Ca (2 at 3.21 and 1 at 3.29 Å)"}, "lowest_mixture_of_other_formulas": [{"formula": "CaIr2Ga2", "space_group": "P4/nmm", "share_of_atoms": 0.455, "formation_energy_eV_per_atom": -0.661, "structure_is_from": "OQMD"}, {"formula": "CaIr4Ga4", "space_group": "P4/mmm", "share_of_atoms": 0.327, "formation_energy_eV_per_atom": -0.592, "structure_is_from": "our own calculations"}, {"formula": "Ca3Ir7Ga2", "space_group": "R-3m", "share_of_atoms": 0.218, "formation_energy_eV_per_atom": -0.577, "structure_is_from": "our own calculations"}], "energy_above_that_mixture_meV_per_atom": 75}, "notes_on_the_results": {"notes": ["No lower state came from starting with parallel or opposed spins. The first, coarse run had moments, which died in the relaxation."]}, "run_times": {"relaxation_and_ground_state": ["The learned potential PET-MAD, first guess at the structure, which DFT may not use (11 atoms): 13 s on 4 vCPUs (AMD EPYC).", "Our DFT code, r²SCAN single point, 7 runs (11 atoms): from 29 s (192 k-points, light settings) to 68 s (448 k-points) on 4 vCPUs (Intel Xeon), summing to 5.6 min.", "Our DFT code, r²SCAN single point, 4 runs (spin-polarised, light settings): from 12 s (11 atoms, 192 k-points) to 28 s (22 atoms, 96 k-points) on 16 vCPUs (AMD EPYC), summing to 74 s.", "Our DFT code, r²SCAN relaxation, 3 runs (11 atoms): from 13 s (448 k-points, 4 steps) to 17 s (192 k-points, spin-polarised, 5 steps) on 16 vCPUs (AMD EPYC), summing to 44 s.", "Our DFT code, r²SCAN single point with band energies (11 atoms, 245 k-points, bands at 188 k-points): 15 s on 16 vCPUs (AMD EPYC).", "Our DFT code, r²SCAN single point with density of states (11 atoms, 108 k-points, 864-point k-mesh for the density of states): 12 s on 16 vCPUs (AMD EPYC).", "Our DFT code, r²SCAN+SOC single point with density of states (11 atoms, 108 k-points, 864-point k-mesh for the density of states): 29 s on 16 vCPUs (AMD EPYC).", "Together these used 70 vCPU-minutes."]}}